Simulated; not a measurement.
{"formula": "Ir2GeSb", "space_group": "Pmc2_1", "property": "Bader charges", "method": {"name": "r²SCAN, with Bader's analysis of the density", "program": "our DFT code", "known_error": "In our tests on over 100 crystals, our DFT code's and VASP's mean charges of an element differed by 0.01 e in the median, and by about 0.3 e at most, in perchlorates, where our DFT code's match a calculation with all the electrons."}, "notes": ["A Bader charge is not an oxidation state: in a salt it's usually smaller, and in an alloy it also counts how the atoms share the space.", "Our own script averages the atoms' charges, and gives any maximum of the density on a bond between two like atoms of a non-metal or metalloid to those atoms.", "Electrons between the atoms, as in an electride, count as an atom's unless the density has a maximum there.", "The values leave out spin–orbit coupling."], "structure": {"cell": {"a": 3.791, "b": 6.469, "c": 5.685}, "sites": [["Ir", "2a", 0, 0.0718, 0], ["Ir", "2b", 0.5, 0.469, 0.0233], ["Ge", "2a", 0, 0.3539, 0.7243], ["Sb", "2b", 0.5, 0.1612, 0.329]], "relaxed_in": "r²SCAN", "starting_structure": "a calculated one from the Open Quantum Materials Database"}, "values": {"mean_charges_e": {"Ir": -0.68, "Ge": 0.59, "Sb": 0.77}, "mean_basin_volumes_Å3": {"Ir": 19.4, "Ge": 13.7, "Sb": 17.3}}, "ground_state": {"method": "r²SCAN", "program": "our DFT code", "energy_above_hull_meV_per_atom": 42, "magnetic_order": "none"}, "run_times": {"this_property": ["Our DFT code, r²SCAN single point with Bader charges (8 atoms, 648 k-points): 56 s on 4 vCPUs (AMD EPYC)."]}}